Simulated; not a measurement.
{"formula": "LaPd2Al9", "space_group": "I4_1/amd", "property": "Bader charges", "method": {"name": "r²SCAN, with Bader's analysis of the density", "program": "our DFT code", "known_error": "In our tests on over 100 crystals, our DFT code's and VASP's mean charges of an element differed by 0.01 e in the median, and by about 0.3 e at most, in perchlorates, where our DFT code's match a calculation with all the electrons."}, "notes": ["Sites are numbered by element in the order of the structure's list, and are given only where an element's atoms differ by 0.05 e or more.", "A Bader charge is not an oxidation state: in a salt it's usually smaller, and in an alloy it also counts how the atoms share the space.", "Our own script averages the atoms' charges, and gives any maximum of the density on a bond between two like atoms of a non-metal or metalloid to those atoms.", "Electrons between the atoms, as in an electride, count as an atom's unless the density has a maximum there."], "values": {"mean_charges_e": {"La": 1.34, "Pd": -3.02, "Al": 0.52}, "charges_of_unlike_sites_e": {"Al1": 0.85, "Al2": 0.48}, "mean_basin_volumes_Å3": {"La": 22.9, "Pd": 28.5, "Al": 14.0}}, "structure": {"origin_choice": 2, "cell": {"a": 10.726, "c": 7.164}, "sites": [["La", "4a", 0, 0.75, 0.125], ["Pd", "8d", 0, 0, 0.5], ["Al", "4b", 0, 0.25, 0.375], ["Al", "32i", 0.1228, 0.0475, 0.1839]], "relaxed_in": "r²SCAN", "starting_structure": "a calculated one from the Alexandria database"}, "ground_state": {"method": "r²SCAN", "program": "our DFT code", "energy_above_hull_meV_per_atom": 41, "magnetic_order": "none"}, "run_times": {"this_property": ["Our DFT code, r²SCAN single point with Bader charges (24 atoms, 256 k-points): 29 s on 16 vCPUs (AMD EPYC)."]}}